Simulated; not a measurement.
{"formula": "C22H18N2O4", "space_group": "P-1", "property": "electric field gradients and quadrupole couplings", "method": {"name": "r²SCAN+rVV10", "program": "dft", "known_error": "In our tests on 74 crystals, 83 quadrupole couplings of various elements lay typically 10% from the measured ones, and within 25% four times in five, though small ones can be far off."}, "notes": ["The gradients are for atoms at rest. Vzz is the tensor's principal value of largest size. A coupling is the size of eQVzz/h, for the isotope's tabulated quadrupole moment Q (Stone, IAEA, INDC(NDS)-0833, 2021). A site's number counts its element's sites in the structure's order.", "Our tests had no ²H, and no ¹⁴N in a molecule. Where water or a CH₃, NH₃ or NH₄ group turns, a measured coupling is an average, and can be far smaller.", "The remaining notes are on the crystal's structure and ground state.", "In a crystal of molecules, the gap in r²SCAN+rVV10 was typically 35 to 45% narrower than by G₀W₀ in our tests."], "caution": "Some of these results are doubtful; see the notes after them.", "structure": {"cell": {"a": 3.728, "b": 10.588, "c": 11.792, "alpha": 67, "beta": 91.43, "gamma": 88.18}, "sites": [["C", "2i", 0.0104, 0.0358, 0.4395], ["C", "2i", 0.1725, 0.9789, 0.3553], ["C", "2i", 0.2223, 0.1702, 0.9544], ["C", "2i", 0.247, 0.3005, 0.9511], ["C", "2i", 0.3054, 0.403, 0.3605], ["C", "2i", 0.3355, 0.5351, 0.3525], ["C", "2i", 0.3408, 0.1427, 0.8539], ["C", "2i", 0.3913, 0.4034, 0.848], ["C", "2i", 0.4254, 0.5402, 0.8365], ["C", "2i", 0.4253, 0.365, 0.2652], ["C", "2i", 0.4891, 0.6341, 0.2489], ["H", "2i", 0.0844, 0.8576, 0.6026], ["H", "2i", 0.1188, 0.0896, 0.0338], ["H", "2i", 0.1598, 0.3243, 0.0279], ["H", "2i", 0.1872, 0.3271, 0.4403], ["H", "2i", 0.2433, 0.5663, 0.4246], ["H", "2i", 0.3279, 0.041, 0.8524], ["H", "2i", 0.3288, 0.5694, 0.9093], ["H", "2i", 0.3571, 0.813, 0.3383], ["H", "2i", 0.3959, 0.261, 0.2711], ["O", "2i", 0.2419, 0.0546, 0.2498], ["O", "2i", 0.238, 0.8453, 0.4034], ["N", "2i", 0.4808, 0.2359, 0.7567]], "relaxed_in": "r²SCAN+rVV10", "starting_structure": "a measured one from the Crystallography Open Database"}, "values": {"sites": {"C1": {"Vzz_1e21_V_per_m2": 3.38, "asymmetry": 0.47}, "C2": {"Vzz_1e21_V_per_m2": 3.54, "asymmetry": 0.71}, "C3": {"Vzz_1e21_V_per_m2": 2.91, "asymmetry": 0.13}, "C4": {"Vzz_1e21_V_per_m2": 3.72, "asymmetry": 0.21}, "C5": {"Vzz_1e21_V_per_m2": 3.39, "asymmetry": 0.1}, "C6": {"Vzz_1e21_V_per_m2": 2.67, "asymmetry": 0.35}, "C7": {"Vzz_1e21_V_per_m2": 3.46, "asymmetry": 0.59}, "C8": {"Vzz_1e21_V_per_m2": 2.77, "asymmetry": 0.11}, "C9": {"Vzz_1e21_V_per_m2": 2.73, "asymmetry": 0.37}, "C10": {"Vzz_1e21_V_per_m2": 3.22, "asymmetry": 0.12}, "C11": {"Vzz_1e21_V_per_m2": 2.44, "asymmetry": 0.99}, "H1": {"Vzz_1e21_V_per_m2": 2.84, "asymmetry": 0.03, "isotope": "2H", "quadrupole_coupling_size_MHz": 0.196, "highest_NQR_line_MHz": 0.149}, "H2": {"Vzz_1e21_V_per_m2": 2.89, "asymmetry": 0.06, "isotope": "2H", "quadrupole_coupling_size_MHz": 0.2, "highest_NQR_line_MHz": 0.153}, "H3": {"Vzz_1e21_V_per_m2": 2.84, "asymmetry": 0.04, "isotope": "2H", "quadrupole_coupling_size_MHz": 0.196, "highest_NQR_line_MHz": 0.149}, "H4": {"Vzz_1e21_V_per_m2": 2.79, "asymmetry": 0.07, "isotope": "2H", "quadrupole_coupling_size_MHz": 0.193, "highest_NQR_line_MHz": 0.148}, "H5": {"Vzz_1e21_V_per_m2": 2.86, "asymmetry": 0.07, "isotope": "2H", "quadrupole_coupling_size_MHz": 0.197, "highest_NQR_line_MHz": 0.151}, "H6": {"Vzz_1e21_V_per_m2": 2.72, "asymmetry": 0.07, "isotope": "2H", "quadrupole_coupling_size_MHz": 0.188, "highest_NQR_line_MHz": 0.144}, "H7": {"Vzz_1e21_V_per_m2": 2.89, "asymmetry": 0.06, "isotope": "2H", "quadrupole_coupling_size_MHz": 0.199, "highest_NQR_line_MHz": 0.153}, "H8": {"Vzz_1e21_V_per_m2": 1.31, "asymmetry": 0.26, "isotope": "2H", "quadrupole_coupling_size_MHz": 0.09, "highest_NQR_line_MHz": 0.074}, "H9": {"Vzz_1e21_V_per_m2": 2.74, "asymmetry": 0.06, "isotope": "2H", "quadrupole_coupling_size_MHz": 0.19, "highest_NQR_line_MHz": 0.145}, "O1": {"Vzz_1e21_V_per_m2": -15.3, "asymmetry": 0.04, "isotope": "17O", "quadrupole_coupling_size_MHz": 9.49, "highest_NQR_line_MHz": 2.85}, "O2": {"Vzz_1e21_V_per_m2": 11.9, "asymmetry": 0.03, "isotope": "17O", "quadrupole_coupling_size_MHz": 7.35, "highest_NQR_line_MHz": 2.2}, "N": {"Vzz_1e21_V_per_m2": -7.4, "asymmetry": 0.12, "Vzz_axis": "at 56° to its shortest bond (to C)", "isotope": "14N", "quadrupole_coupling_size_MHz": 3.66, "highest_NQR_line_MHz": 2.85}}}, "ground_state": {"method": "r²SCAN+rVV10", "program": "dft", "energy_above_hull_meV_per_atom": 192, "magnetic_order": "none"}, "notes_on_the_results": {"notes": ["By Löwdin's projections, N's p orbital along the axis of Vzz holds 1.52 electrons, and the two across it 1.19 each on average. These counts move charge from anions to cations, so they compare only between sites with like neighbours, and to about 0.03 electron. In our tests such counts followed large changes of a gradient, but not always those of about 10%.", "Where the asymmetry is near 1, Vzz's sign and axis say little.", "The remaining notes are on the crystal's structure and ground state.", "Its volume ends 5% smaller than in the measured structure from which it began. The calculation leaves out thermal and zero-point expansion."]}, "run_times": {"this_property": ["r²SCAN+rVV10 single point with electric field gradients (46 atoms, 90 k-points): 17 s on 16 vCPUs (Intel Xeon).", "r²SCAN+rVV10 single point (46 atoms, 90 k-points): 34 s on 16 vCPUs (Intel Xeon).", "Together these used 14 vCPU-minutes."]}}